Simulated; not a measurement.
{"fragment": "cyclo[C(CC)CCCHCHCH]", "formula": "C8H3", "face": "Mo(321)", "about": "Part of a network of reactions for the thermal atomic layer deposition of Mo on itself. The slab was cut from the crystal at rev-vdW-DF2's lattice (a = 3.149 Å), and is 8.2 Å thick, with its lowest 45% of atoms held. It has narrow (110) terraces, between close-packed steps. In rev-vdW-DF2's tests of this slab with Cl, CO and an adatom, a finer k-mesh than the energies' moved an energy of adsorption by up to 0.02 eV (0.9%), a wider cell (where the site was the same) by 0.010 eV (0.5%), and more held layers by 0.007 eV (0.4%), where the percentages are of those energies' mean size.", "method": "Plane-wave PAW DFT. rev-vdW-DF2 made the structures and vibrations, from starts that learned potentials proposed, and r²SCAN+rVV10, optB88-vdW and RPBE are single points on those structures. optB88-vdW is close kin to rev-vdW-DF2, so their agreement shows little, and RPBE has no dispersion, so it binds large fragments too weakly. A star marks what is adsorbed. Each fragment is alone in its cell on a clean face, where a film that grows is crowded and rough. Energies are electronic, with no zero-point energy unless they say so. The slab is Mo66, with its lowest 30 atoms held, in a cell of 1.11 nm² by 25 Å, with a dipole correction. Its k-mesh is 2×2 shifted for structures and 3×3 for energies, which are extrapolated from a Gaussian smearing of 0.2 eV. Each energy had a search for lower electronic states. rev-vdW-DF2's also tested for a magnet, and the other methods have spin only where it found one. Free molecules and solids were relaxed in rev-vdW-DF2 too, in cells and meshes of their own, and each method has one cutoff for them and the slab. Atoms count as bonded within 1.22 times the sum of their covalent radii plus 0.1 Å, and hollows of different stacking aren't told apart. Wavenumbers are with the slab held still, so by the reduced mass the stretch of a bond to one of its atoms is too low, by up to about half where that atom is much the lighter.", "search": "The learned potential PET-MAD relaxed 112 starts, which were made by docking it at random sites. It then tried 96 changes to the lowest. Another learned potential relaxed 144 more starts. DFT relaxed 5 of the proposed structures.", "known_errors": ["Against 9 binding energies of H, O and small molecules on Ru, Rh and Ir, derived from measurements, the mean absolute error was 0.33 eV (29% of the mean size) in rev-vdW-DF2, 0.49 (43%) in r²SCAN+rVV10, 0.33 (29%) in optB88-vdW and 0.29 (25%) in RPBE. In rev-vdW-DF2, all of them were too strong. RPBE's error is mostly that of NH₃ and two alkanes, which it binds too weakly or not at all. In rev-vdW-DF2, 7 differences between them of over 0.2 eV (0.61 on average) were 25% off, and 100% had the right sign. So rev-vdW-DF2 missed our pass mark (0.2 eV and 25%, with differences under 50% off and 85% right in sign). Trends between faces are barely tested. No measured case had a halogen, a precursor or a large ligand, or was on Mo or a compound.", "A random 75 early fragments were searched again, about three times as hard and from another seed. In rev-vdW-DF2 that found a state over 0.1 eV lower (3% of a mean formation energy) in 6 of them, by at most 0.8 eV. The larger ones among them had had about 50 to 65 starts on PET-MAD, where later ones have 112."], "first_starts_that_became_something_else_on_PET-MAD": {"[C]1[C][C]2[C][C][CH]2[CH][CH]1*": 2, "cyclo[C(CC)CCCHCCH]* + H*": 2, "cyclo[C(C)CCCHCHCH(C)]*": 2, "cyclo[CCCCH(CC)CHCH]*": 1, "others": 2}, "formation_energy_eV": {"reaction": "8 CH4(g) → cyclo[C(CC)CCCHCHCH]* + 14.5 H2(g)", "rev-vdW-DF2": 6.71, "r²SCAN+rVV10": 7.75, "optB88-vdW": 6.94, "RPBE": 9.54, "range": "2.83 eV, 37% of their mean size (1.04 eV without RPBE)", "signs": "agree"}, "in_rev-vdW-DF2": {"bonded": "C to 4 Mo; C to 3 Mo; C to 1 Mo (×4); C to 2 Mo (×2)", "bonds_to_the_slab_Å": {"C1–Mo(s)": [2.13, 2.22, 2.22, 2.38], "C2–Mo(s)": [2.16, 2.31, 2.44], "C3–Mo(s)": [2.27], "C4–Mo(s)": [2.14, 2.42], "C5–Mo(s)": [2.16, 2.3], "C6–Mo(s)": [2.44], "C8–Mo(s)": [2.51], "C10–Mo(s)": [2.38]}, "own_bonds_Å": {"C1–C2": 1.42, "C2–C3": 1.45, "C3–C4": 1.47, "C4–C5": 1.43, "C5–C6": 1.46, "C6–C8": 1.41, "C3–C10": 1.43, "C8–C10": 1.44}, "bader_charge_e": -2.61, "bader_charges_e": {"C1": -0.82, "C2": -0.52, "C3": -0.09, "C4": -0.46, "C5": -0.44, "C6": -0.14, "C8": -0.13, "C10": -0.16}, "work_function_eV": {"clean": 4.45, "with_it": 4.24}, "d_band_centre_of_the_bonded_atoms_when_clean_eV": -0.2, "largest_move_of_a_slab_atom_Å": 0.15, "wavenumbers_cm-1": "150 193 228 281 287 319 332 385 415 463 514 542 588 615 640 727 760 800 855 928 986 1002 1061 1111 1201 1251 1274 1333 1402 1430 3049 3060 3073", "poses_and_their_eV_above_it_on_the_structures_mesh": [["C to 4 Mo; C to 3 Mo; C to 1 Mo (×4); C to 2 Mo (×2)", 0.0], ["C to 4 Mo; C to 3 Mo (×3); C to 2 Mo (×2); C to 1 Mo (×2)", 0.16], ["C to 4 Mo; C to 3 Mo; C to 1 Mo (×4); C to 2 Mo (×2)", 0.39], ["C to 4 Mo (×2); C to 3 Mo (×3); C to 1 Mo (×2); C to 2 Mo", 0.4], ["C to 4 Mo; C to 3 Mo (×3); C to 2 Mo; C to 1 Mo (×3)", 0.44]], "structure_Å": "C1 0.00 0.00 0.18; C2 -1.25 -0.03 0.86; C3 -2.05 1.09 1.33; C4 -1.94 2.34 0.57; C5 -2.95 3.35 0.68; C6 -4.05 3.16 1.62; H7 -4.68 4.00 1.88; C8 -4.16 1.95 2.32; H9 -4.94 1.83 3.08; C10 -3.20 0.89 2.16; H11 -3.26 0.02 2.81; Mo(s) -1.30 0.62 -1.50; Mo(s) 0.74 -1.28 -1.46; Mo(s) 1.60 1.15 -0.63; Mo(s) -1.24 -2.02 0.02; Mo(s) -3.42 -0.22 0.06; Mo(s) -3.29 2.48 -1.43; Mo(s) -0.35 3.08 -0.66; Mo(s) -2.40 4.97 -0.64; Mo(s) -5.36 1.74 0.13"}, "run_times": ["a search for a fragment's poses with the learned potential PET-MAD (77 atoms): 518 s on 16 vCPUs (AMD EPYC).", "relaxations with a learned potential, and not DFT (77 atoms): 23 s on one shared H100.", "rev-vdW-DF2 relaxation of a slab, 6 runs (66 to 77 atoms): 29 to 178 s each on 16 vCPUs (AMD EPYC, Intel Xeon).", "rev-vdW-DF2 single point on a slab, with a search for lower electronic states, 3 runs (66 to 77 atoms): 16 to 370 s each on 16 vCPUs (AMD EPYC).", "r²SCAN+rVV10 single point on a slab, with a search for lower electronic states, 2 runs (66 to 77 atoms): 117 to 194 s each on 16 vCPUs (AMD EPYC).", "optB88-vdW single point on a slab, with a search for lower electronic states, 2 runs (66 to 77 atoms): 36 to 61 s each on 16 vCPUs (AMD EPYC).", "RPBE single point on a slab, with a search for lower electronic states, 2 runs (66 to 77 atoms): 34 to 112 s each on 16 vCPUs (AMD EPYC, Intel Xeon).", "rev-vdW-DF2 force constants of an adsorbate by finite differences in the DFT code, 2 runs (77 atoms): 443 to 749 s each on 16 vCPUs (AMD EPYC, Intel Xeon)."]}